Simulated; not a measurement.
{"formula": "Pt5In2S6", "space_group": "P2_1/c", "property": "electric field gradients and quadrupole couplings", "method": {"name": "r²SCAN", "program": "dft", "known_error": "In our tests on 74 crystals, 83 quadrupole couplings of various elements lay typically 10% from the measured ones, and within 25% four times in five, though small ones can be far off."}, "notes": ["The gradients are for atoms at rest. Vzz is the tensor's principal value of largest size. A coupling is the size of eQVzz/h, for the isotope's tabulated quadrupole moment Q (Stone, IAEA, INDC(NDS)-0833, 2021). A site's number counts its element's sites in the structure's order.", "Spin–orbit coupling is left out, which can move the gradients at and beside Pt and In. In our tests it moved some heavy elements' by next to nothing, and Bi's in Bi₂Se₃ by over half."], "caution": "Some of these results are doubtful; see the notes after them.", "structure": {"cell": {"a": 6.904, "b": 6.987, "c": 12.383, "beta": 115.91}, "sites": [["Pt", "2a", 0, 0, 0], ["Pt", "4e", -0.0012, 0.0852, 0.2676], ["Pt", "4e", 0.5005, 0.1759, 0.7416], ["In", "4e", 0.3211, 0.6791, 0.9402], ["S", "4e", 0.1642, 0.1466, 0.8881], ["S", "4e", 0.2552, 0.0766, 0.1896], ["S", "4e", 0.2556, 0.5733, 0.1578]], "relaxed_in": "r²SCAN", "starting_structure": "a guess, made by putting other elements into another crystal's structure, and relaxing or resizing it with learned potentials"}, "values": {"sites": {"Pt1": {"Vzz_1e21_V_per_m2": null}, "Pt2": {"Vzz_1e21_V_per_m2": null}, "Pt3": {"Vzz_1e21_V_per_m2": null}, "In": {"Vzz_1e21_V_per_m2": 4.52, "asymmetry": 0.69, "Vzz_axis": "at 45° to its shortest bond (to Pt)", "isotope": "115In", "quadrupole_coupling_size_MHz": 84.4, "highest_NQR_line_MHz": 13.5}, "S1": {"Vzz_1e21_V_per_m2": -8.57, "asymmetry": 0.52, "isotope": "33S", "quadrupole_coupling_size_MHz": 14.4, "highest_NQR_line_MHz": 7.5}, "S2": {"Vzz_1e21_V_per_m2": 3.07, "asymmetry": 0.32, "isotope": "33S", "quadrupole_coupling_size_MHz": 5.15, "highest_NQR_line_MHz": 2.62}, "S3": {"Vzz_1e21_V_per_m2": -6.69, "asymmetry": 0.62, "isotope": "33S", "quadrupole_coupling_size_MHz": 11.2, "highest_NQR_line_MHz": 5.96}}}, "ground_state": {"method": "r²SCAN", "program": "dft", "energy_above_hull_meV_per_atom": 93, "magnetic_order": "none"}, "notes_on_the_results": {"notes": ["In 10²¹ V/m², Vzz comes out as +20.5 (asymmetry 0.26) at Pt1, +18.4 (asymmetry 0.15) at Pt2 and +19.5 (asymmetry 0.55) at Pt3. That isn't given as a value, since it's what is left of large parts that cancel, on which our codes have disagreed.", "By Löwdin's projections, In's p orbital along the axis of Vzz holds 0.38 electrons, and the two across it 0.44 each on average. These counts move charge from anions to cations, so they compare only between sites with like neighbours, and to about 0.03 electron. In our tests an imbalance of under 0.2 electron followed the gradient poorly.", "The remaining notes are on the crystal's structure and ground state.", "In r²SCAN, a gap as narrow as this crystal's is often half the real one, or less."]}, "run_times": {"this_property": ["r²SCAN single point with electric field gradients (26 atoms, 90 k-points): 18 s on 16 vCPUs (AMD EPYC).", "r²SCAN single point (26 atoms, 90 k-points): 36 s on 16 vCPUs (AMD EPYC).", "Together these used 14 vCPU-minutes."]}}